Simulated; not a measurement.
{"formula": "AgF2", "space_group": "Pbca", "property": "surface energy and band edges", "of": {"face": "(1 0 0)", "termination": "half a plane of F, with half a plane of Ag at 1.61 Å, F at 2.57 Å, half a plane of F at 3.22 Å and Ag at 4.18 Å beneath it as cut"}, "method": {"name": "r²SCAN on a slab, with HSE06 for the band edges that are marked so", "program": "dft", "known_error": "Magnets with a gap are untested, and on ten faces of other crystals ionisation energies were on average 0.8 eV too low in r²SCAN and 0.4 eV off in HSE06, and up to 1.7 and 1.1 too low."}, "notes": ["The slab was started in the crystal's magnetic order, and no other was tried at the face.", "The moments are sizes, for each element's outermost atoms, however deep those lie. Each is within a sphere whose radius is about 0.4 of its atom's shortest bond, so a change in that bond at the face changes the value by that alone.", "The cut isn't flat, but goes round some atoms.", "The cut breaks 12.3 Ag–F (2.09 Å) bonds per nm², besides 12.3 Ag–F (2.60 Å) contacts, for the two new faces together.", "The slab's atoms weren't shaken in DFT, so any distortion that orders the orbitals at the face may have been missed. In our tests with a U on six faces whose ions have a choice of orbitals, shaking lowered two surface energies, by 12 and 23%.", "The slab is bare and stoichiometric. A learned potential (PET-OMat) chose its cut and starting positions, from which r²SCAN relaxed it, with its middle held. A reconstruction may have been missed.", "The remaining notes are on the crystal's structure and ground state.", "r²SCAN can choose the wrong magnetic order, or give one to a crystal that really has none."], "caution": "Some of these results are doubtful; see the notes after them.", "values": {"surface_energy_J_per_m2": 0.59, "ionisation_energy_eV": 7.31, "electron_affinity_eV": 6.57, "ionisation_energy_hse06_eV": 8.53, "electron_affinity_hse06_eV": 5.95, "gap_at_face_eV": 0.74, "tensile_surface_stress_averaged_over_directions_N_per_m": -1.0, "outer_atoms_move_out_from_slab_middle_A": {"F": -2.52}, "moment_within_spheres_of_topmost_atoms_μB": {"Ag": 0.52}, "their_moment_within_spheres_in_the_crystal_μB": {"Ag": 0.48}}, "structure": {"cell": {"a": 5.145, "b": 5.622, "c": 5.782}, "sites": [["Ag", "4a", 0, 0, 0], ["F", "8c", 0.1872, 0.1978, 0.37]], "relaxed_in": "r²SCAN", "starting_structure": "a measured one from the Crystallography Open Database", "slab": {"atoms": 48, "thickness_A": 20.6, "surface_cell": {"a": 5.62, "b": 5.78, "gamma": 90.0}}}, "ground_state": {"method": "r²SCAN", "program": "dft", "energy_above_hull_meV_per_atom": 0, "magnetic_order": "antiferromagnetic"}, "notes_on_the_results": {"notes": ["Relaxing forms new Ag–F bonds of 2.10 Å in place of severed ones.", "It moves F atoms by up to 2.9 Å, so the values are of a face that has rearranged, and may no longer end as it was cut.", "Another cut of this face gives 0.59 J/m².", "The remaining notes are on the crystal's structure and ground state.", "Without a U, the gap in r²SCAN of a compound with moments on an open d shell can be several times too narrow."]}, "run_times": {"this_property": ["The learned potential PET-OMat, first guess at the structure, which DFT may not use (12 atoms): 11 s on 4 vCPUs (AMD EPYC).", "The learned potential PET-OMat, screening and relaxations of candidate slabs, 3 runs (at most 96 atoms): from 73 s (1 face) to 4.3 min (12 faces) on 16 vCPUs (AMD EPYC), summing to 7.2 min.", "r²SCAN relaxation in a fixed cell, 8 runs (spin-polarised, cell with vacuum): from 41 s (36 atoms, 20 k-points, 7 steps) to 2.0 min (48 atoms, 16 k-points, 6 steps) on 16 vCPUs, summing to 9.6 min.", "r²SCAN single point, 13 runs (spin-polarised): from 5 s (12 atoms, 175 k-points) to 2.2 min (48 atoms, 25 k-points, cell with vacuum) on 16 vCPUs, summing to 10 min.", "r²SCAN single point, 2 runs (24 atoms, 12 k-points, spin-polarised, cell with vacuum): 45 to 66 s each on 4 vCPUs (Intel Xeon).", "r²SCAN single point with band energies, 4 runs (spin-polarised, cell with vacuum): from 56 s (36 atoms, 30 k-points, bands at 38 k-points) to 1.7 min (36 atoms, 30 k-points, bands at 28 k-points) on 16 vCPUs, summing to 5.3 min.", "r²SCAN single point with band energies, 2 runs (12 atoms, bands at 1 k-point, spin-polarised): 17 s (54 k-points) and 29 s (108 k-points) on 4 vCPUs (Intel Xeon).", "HSE06 single point with band energies (12 atoms, 54 k-points, bands at 5 k-points, spin-polarised): 47 s on 16 vCPUs (Intel Xeon).", "HSE06 single point, 4 runs (spin-polarised, cell with vacuum): from 69 s (24 atoms, 12 k-points) to 5.0 min (36 atoms, 9 k-points) on 16 vCPUs, summing to 10 min.", "Together these used 12 vCPU-hours.", "These runs were for 4 cuts of its faces together."]}}